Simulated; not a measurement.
{"material": "amorphous SiO₂/largely crystalline HfO₂ with an oxide layer of 50% Ag and 50% Sr, at 10.9×10¹⁴ cations/cm²", "family": "thinner and thicker dipole layers between amorphous silica and largely crystalline hafnia", "design": {"dopant": "Ag", "codopant": "Sr", "share": 50, "cations": 12}, "added_cations_1e14_per_cm2": {"Ag": 5.44, "Sr": 5.44}, "method": "Learned potentials made this structure. NEP89 quenched the two films, and PET-MAD relaxed them, and then, with every mass set to 25 u, melted the middle of the stack at 5000 K, held it at 3200 K for 4.5 ps, cooled it to 1400 K in 9 ps and then to 100 K, and relaxed it. r²SCAN at 500 eV (PAW, Γ point, dipole correction) then relaxed it for up to 12 steps, towards 0.12 eV/Å. Atoms tagged 0 stayed where the potentials put them, and those tagged 2 moved as one body. The undoped stacks' and crystalline oxides' values were calculated beforehand in the DFT code, with the same PAW files. A threshold shift is the vacuum step of a blank, which is the same stack with a layer of HfO₂, less this stack's. The blank's layer has as many cations as this one. What HSE06 adds to the blank is taken from a blank with eight. No cell was tested for whether bonds still join the silica to the hafnia.", "check_against_measurements": "At this dose the method failed its check. With La, Al and Y, mean shifts from the blank were 0.37 V off, where predicting no shift gives 0.29, though the three came out in the measured order. From the stack with no layer, which wasn't the check's zero, they were 0.20 V off. The measured values were interpolated or scaled from other doses, and the other elements and quantities are unchecked at this one. No measured shift was compared for Ag. Measured with Sr alone, in other stacks: the most negative of five caps of unknown dose (Kirsch et al., Applied Physics Letters, 2008), whose shifts were 0.25 to 0.6 V in size (Sivasubramani et al., VLSI Symposium 2007).", "limits": "There is no silicon channel, gate metal or fixed charge, and the layer was put at the interface by hand. The potentials have no explicit long-range electrostatics. PET-MAD's energies favour large dipoles more than r²SCAN's do, so it probably exaggerates differences between layers. The slab's free faces can set its gap. The melt's height is fixed by an assumed volume for each oxide, which the added thickness mostly repeats.", "note": "This is one small glass. Its step scatters from glass to glass by 0.6 to 1.2 V, depending on the layer, so only the mean of many is a prediction. A state's shares are as the DFT code divides it among the atoms, and another division would give other shares.", "zero_of_the_shifts": "The blank only adds HfO₂ to HfO₂, which should shift nothing, yet its vacuum step lies 0.41 ± 0.05 V from that of the stack with no layer, for an unknown cause. So the zero of these shifts is unsure by about that much, and those from the blank were mostly more negative than the measured ones.", "threshold_shift_of_all_cells_V": {"mean": -1.502, "standard_error": 0.084, "cells": 121, "mean_from_the_stack_with_no_layer": -1.075}, "r2SCAN": {"vacuum_step_hafnia_less_silica_eV": -0.349, "slab_gap_eV": 2.539, "highest_filled_state_shares": {"O": 0.49, "Si": 0.02, "Hf": 0.01, "Sr": 0.0, "Ag": 0.48}, "lowest_empty_state_shares": {"O": 0.48, "Si": 0.04, "Hf": 0.04, "Sr": 0.03, "Ag": 0.41}, "threshold_shift_V": -0.748, "largest_force_left_eV_per_angstrom": 0.091, "dopants": {"Ag": {"effective_coordination_number": 4.3, "oxygen_bond_angstrom": 2.431, "share_of_its_oxygens_on_Si": 0.57, "share_of_its_oxygens_on_Hf": 0.57}, "Sr": {"effective_coordination_number": 5.85, "oxygen_bond_angstrom": 2.56, "share_of_its_oxygens_on_Si": 0.54, "share_of_its_oxygens_on_Hf": 0.5}}, "Si_O_Si_bridges": 41, "oxygens_on_one_Si": 14, "O_O_bonds": 0}, "structure_from_the_learned_potentials": {"cell_angstrom": [10.5, 10.5, 30.0], "elements": "O O Si O Si Si Si O O O O Si O O O O O O O Si O Si O Si O Si Si O O Si O Si O O O O O Si O O Si O Si Si O O Si O O O O Si Si O O O Si O Si O O O O O O O O Si O Si Si O O O O O Hf O O Hf Hf Hf O O Hf O O O O O Hf O O Hf Hf Hf Hf O O O O O Hf O Hf O O O Hf O O O O O O O Hf Hf Hf Hf Hf O Hf Hf O O O O O O Hf O O Hf O O O Hf O O Hf O O O O O Sr Ag Ag Ag Sr O O O Ag Ag O Sr Sr Sr O O Ag Sr O", "tags": "101011100100100101101010100100100100001110111010000001001110011101100010112121111111211222211212121111211221211222221111112121111111211112211111111111111111111111111", "positions_angstrom": [[3.954, 1.467, 9.894], [4.858, 1.587, 7.542], [4.957, 6.797, 9.442], [4.294, 5.002, 6.62], [10.25, 3.049, 11.557], [5.572, 1.395, 10.385], [10.089, 0.423, 11.013], [9.667, 4.363, 6.024], [8.791, 8.791, 8.168], [9.588, 7.841, 12.504], [9.619, 6.216, 7.688], [8.195, 3.984, 6.645], [4.231, 5.701, 10.402], [8.882, 0.385, 5.073], [7.023, 5.058, 6.289], [0.51, 9.579, 10.939], [2.601, 3.229, 5.808], [6.334, 0.09, 10.008], [8.718, 2.884, 10.915], [2.325, 1.642, 5.909], [4.301, 7.008, 12.658], [7.65, 1.052, 5.919], [3.218, 0.527, 13.42], [9.894, 7.629, 8.424], [5.271, 9.421, 12.754], [5.708, 5.776, 6.877], [1.197, 8.036, 6.148], [6.076, 7.943, 19.058], [0.794, 8.129, 7.746], [0.125, 5.529, 6.594], [5.476, 7.945, 10.445], [8.999, 10.402, 8.174], [2.305, 1.253, 7.512], [4.746, 2.466, 17.71], [0.942, 1.291, 5.167], [7.701, 0.554, 7.471], [5.988, 5.991, 8.464], [3.509, 1.893, 8.419], [7.591, 3.352, 16.004], [6.883, 7.134, 12.419], [4.88, 0.512, 13.227], [0.524, 9.231, 5.296], [5.485, 7.966, 12.089], [4.206, 5.437, 12.1], [5.736, 0.953, 14.482], [8.339, 3.732, 8.242], [0.176, 8.024, 11.358], [3.242, 3.494, 8.429], [4.696, 9.592, 6.985], [5.389, 7.23, 6.215], [7.774, 2.646, 5.866], [4.857, 0.524, 6.284], [4.173, 8.086, 6.893], [7.475, 5.127, 10.532], [3.883, 7.493, 8.386], [3.593, 0.827, 5.3], [7.72, 3.647, 9.827], [10.461, 2.847, 13.197], [7.183, 5.484, 12.13], [1.544, 5.079, 7.254], [6.196, 0.616, 5.386], [0.584, 1.73, 10.998], [6.332, 2.8, 9.88], [10.176, 7.285, 9.96], [0.556, 6.672, 5.528], [9.237, 0.459, 9.636], [1.553, 7.298, 11.756], [10.387, 0.167, 5.653], [2.803, 8.039, 6.032], [2.924, 4.26, 7.024], [7.595, 4.762, 16.779], [10.269, 0.291, 7.264], [4.997, 2.599, 21.754], [8.458, 1.075, 22.12], [6.12, 4.44, 23.103], [4.93, 4.247, 20.053], [1.845, 6.186, 24.08], [5.048, 6.281, 21.499], [9.171, 0.459, 12.329], [9.118, 7.742, 20.156], [1.857, 6.388, 19.931], [1.489, 1.644, 14.039], [8.172, 6.092, 16.006], [8.495, 7.77, 22.163], [9.53, 0.938, 23.858], [8.773, 4.719, 17.995], [0.138, 8.002, 15.876], [6.119, 0.939, 23.11], [8.316, 2.687, 24.204], [3.175, 7.938, 24.041], [7.008, 6.192, 22.485], [3.349, 8.358, 20.17], [8.313, 9.717, 15.891], [1.846, 9.683, 24.084], [4.069, 7.965, 22.218], [7.009, 2.689, 22.485], [1.331, 2.603, 20.279], [8.314, 6.182, 24.2], [3.562, 6.154, 18.788], [3.649, 0.856, 20.069], [1.724, 2.643, 18.403], [2.234, 4.474, 20.615], [9.532, 4.438, 23.845], [9.14, 0.712, 18.086], [5.233, 2.324, 19.528], [3.171, 0.936, 24.031], [0.094, 2.68, 23.142], [9.333, 8.093, 18.206], [7.009, 9.69, 22.488], [8.483, 4.4, 22.117], [2.642, 6.375, 22.165], [8.314, 9.684, 24.211], [0.093, 6.185, 23.144], [0.093, 9.684, 23.153], [6.118, 7.94, 23.112], [0.806, 4.433, 24.918], [3.941, 4.462, 21.961], [4.089, 0.882, 22.275], [5.028, 9.572, 19.27], [8.759, 4.508, 20.035], [10.118, 6.364, 16.84], [2.367, 2.696, 15.267], [9.531, 7.938, 23.854], [5.455, 6.019, 19.214], [3.173, 4.44, 24.03], [6.22, 5.185, 17.573], [9.875, 2.868, 20.051], [2.654, 9.731, 22.22], [6.447, 0.633, 19.337], [2.558, 2.494, 22.149], [10.058, 9.687, 16.937], [5.174, 9.68, 21.545], [0.805, 0.938, 24.927], [8.614, 1.019, 19.96], [0.615, 8.153, 20.465], [0.521, 0.724, 20.593], [10.131, 5.888, 20.291], [1.844, 2.685, 24.078], [0.804, 7.932, 24.925], [8.164, 9.596, 20.592], [1.719, 9.747, 20.082], [5.688, 4.804, 12.443], [7.303, 2.775, 20.319], [1.315, 9.848, 18.168], [0.654, 0.484, 15.436], [2.863, 4.725, 12.438], [6.676, 0.986, 16.679], [7.98, 8.033, 14.407], [10.302, 2.922, 16.842], [7.02, 8.228, 17.035], [1.835, 5.548, 10.027], [8.287, 4.895, 13.082], [5.385, 1.525, 12.033], [0.243, 4.473, 11.14], [7.65, 9.499, 11.374], [2.489, 8.997, 12.817], [7.465, 6.138, 20.373], [2.878, 0.937, 17.022], [0.347, 5.507, 13.413], [2.688, 4.471, 17.046], [0.49, 4.982, 15.776], [1.087, 6.088, 18.172], [10.297, 9.522, 13.904], [7.614, 2.549, 13.571], [4.702, 9.943, 17.448]]}, "structure_after_r2SCAN": {"cell_angstrom": [10.5, 10.5, 30.0], "elements": "O O Si O Si Si Si O O O O Si O O O O O O O Si O Si O Si O Si Si O O Si O Si O O O O O Si O O Si O Si Si O O Si O O O O Si Si O O O Si O Si O O O O O O O O Si O Si Si O O O O O Hf O O Hf Hf Hf O O Hf O O O O O Hf O O Hf Hf Hf Hf O O O O O Hf O Hf O O O Hf O O O O O O O Hf Hf Hf Hf Hf O Hf Hf O O O O O O Hf O O Hf O O O Hf O O Hf O O O O O Sr Ag Ag Ag Sr O O O Ag Ag O Sr Sr Sr O O Ag Sr O", "tags": "101011100100100101101010100100100100001110111010000001001110011101100010112121111111211222211212121111211221211222221111112121111111211112211111111111111111111111111", "positions_angstrom": [[3.973, 1.456, 9.887], [4.858, 1.587, 7.542], [4.965, 6.798, 9.435], [4.294, 5.002, 6.62], [10.335, 3.067, 11.447], [5.602, 1.354, 10.346], [10.189, 0.45, 10.941], [9.667, 4.363, 6.024], [8.791, 8.791, 8.168], [9.578, 7.952, 12.404], [9.619, 6.216, 7.688], [8.195, 3.984, 6.645], [4.232, 5.699, 10.373], [8.882, 0.385, 5.073], [7.023, 5.058, 6.289], [0.599, 9.606, 10.828], [2.601, 3.229, 5.808], [6.324, 0.022, 9.969], [8.772, 2.87, 10.876], [2.325, 1.642, 5.909], [4.319, 6.984, 12.631], [7.65, 1.052, 5.919], [3.352, 0.511, 13.358], [9.894, 7.629, 8.424], [5.356, 9.379, 12.74], [5.708, 5.776, 6.877], [1.197, 8.036, 6.148], [6.452, 7.948, 18.898], [0.794, 8.129, 7.746], [0.125, 5.529, 6.594], [5.51, 7.92, 10.44], [8.999, 10.402, 8.174], [2.305, 1.253, 7.512], [5.133, 2.475, 17.54], [0.942, 1.291, 5.167], [7.701, 0.554, 7.471], [5.988, 5.991, 8.464], [3.509, 1.893, 8.419], [7.921, 3.357, 15.85], [6.907, 7.066, 12.408], [5.009, 0.48, 13.191], [0.524, 9.231, 5.296], [5.533, 7.918, 12.079], [4.2, 5.415, 12.059], [5.882, 0.91, 14.436], [8.339, 3.732, 8.242], [0.217, 8.08, 11.306], [3.242, 3.494, 8.429], [4.696, 9.592, 6.985], [5.389, 7.23, 6.215], [7.774, 2.646, 5.866], [4.857, 0.524, 6.284], [4.173, 8.086, 6.893], [7.458, 5.084, 10.51], [3.883, 7.493, 8.386], [3.593, 0.827, 5.3], [7.74, 3.617, 9.816], [10.616, 2.881, 13.071], [7.17, 5.42, 12.109], [1.544, 5.079, 7.254], [6.196, 0.616, 5.386], [0.659, 1.767, 10.831], [6.372, 2.742, 9.839], [10.205, 7.289, 9.945], [0.556, 6.672, 5.528], [9.235, 0.458, 9.632], [1.566, 7.32, 11.731], [10.387, 0.167, 5.653], [2.803, 8.039, 6.032], [2.924, 4.26, 7.024], [7.951, 4.788, 16.589], [10.269, 0.291, 7.264], [5.388, 2.61, 21.58], [8.852, 1.091, 21.926], [6.515, 4.45, 22.912], [5.332, 4.254, 19.877], [2.24, 6.196, 23.889], [5.441, 6.293, 21.311], [9.329, 0.512, 12.294], [9.516, 7.745, 19.987], [2.226, 6.387, 19.76], [1.708, 1.733, 13.919], [8.552, 6.1, 15.796], [8.889, 7.778, 21.976], [9.926, 0.948, 23.667], [9.114, 4.752, 17.815], [0.489, 8.029, 15.695], [6.514, 0.95, 22.92], [8.712, 2.697, 24.014], [3.57, 7.948, 23.85], [7.403, 6.202, 22.294], [3.748, 8.385, 19.98], [8.662, 9.758, 15.722], [2.241, 9.694, 23.893], [4.462, 7.978, 22.036], [7.404, 2.699, 22.294], [1.714, 2.607, 20.098], [8.71, 6.192, 24.009], [3.933, 6.147, 18.636], [4.048, 0.849, 19.887], [2.144, 2.637, 18.238], [2.613, 4.477, 20.444], [9.927, 4.448, 23.654], [9.519, 0.735, 17.916], [5.603, 2.326, 19.352], [3.566, 0.946, 23.84], [0.489, 2.69, 22.951], [9.698, 8.112, 18.037], [7.404, 9.7, 22.297], [8.878, 4.41, 21.925], [3.034, 6.391, 21.973], [8.709, 9.694, 24.02], [0.488, 6.195, 22.953], [0.488, 9.694, 22.962], [6.513, 7.95, 22.921], [1.201, 4.443, 24.727], [4.339, 4.476, 21.77], [4.48, 0.892, 22.096], [5.408, 9.579, 19.106], [9.142, 4.515, 19.85], [10.483, 6.39, 16.679], [2.687, 2.73, 15.106], [9.926, 7.948, 23.663], [5.827, 6.026, 19.031], [3.568, 4.45, 23.839], [6.571, 5.235, 17.358], [10.264, 2.878, 19.858], [3.044, 9.735, 22.032], [6.841, 0.65, 19.159], [2.948, 2.488, 21.959], [10.429, 9.706, 16.787], [5.573, 9.69, 21.362], [1.2, 0.948, 24.736], [8.984, 1.041, 19.781], [1.004, 8.175, 20.275], [0.924, 0.722, 20.419], [10.524, 5.885, 20.114], [2.239, 2.695, 23.887], [1.199, 7.942, 24.734], [8.556, 9.603, 20.412], [2.124, 9.761, 19.888], [5.666, 4.771, 12.409], [7.688, 2.797, 20.133], [1.686, 9.863, 17.978], [0.933, 0.562, 15.314], [2.847, 4.702, 12.358], [7.026, 0.976, 16.557], [8.06, 8.145, 14.239], [10.619, 2.889, 16.697], [7.403, 8.199, 16.879], [1.85, 5.614, 9.973], [8.289, 4.814, 13.025], [5.487, 1.491, 11.993], [0.239, 4.512, 11.006], [7.692, 9.594, 11.407], [2.573, 8.956, 12.841], [7.847, 6.142, 20.189], [3.268, 0.947, 16.792], [0.304, 5.53, 13.328], [3.044, 4.499, 16.847], [0.814, 4.993, 15.615], [1.458, 6.115, 17.993], [10.434, 9.58, 13.835], [7.842, 2.44, 13.49], [5.054, 9.947, 17.296]]}, "run_times": ["melt and quench of 2 cells with the learned potential PET-MAD, 64 runs (165 atoms): 2,866 to 7,043 s each on 4 vCPUs (AMD EPYC, Intel Xeon).", "r²SCAN relaxation, 124 runs (165 atoms): 115 to 1,288 s each on 16 vCPUs (AMD EPYC, Intel Xeon).", "HSE06 single point, 4 runs (165 atoms): 513 to 999 s each on 16 vCPUs (AMD EPYC, Intel Xeon)."]}